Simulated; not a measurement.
{"formula": "TiPt3", "space_group": "Pm-3m", "property": "orbital make-up of the electronic states", "method": {"name": "r²SCAN, with Löwdin's projections of the states", "program": "our DFT code", "known_error": "In our tests on 61 crystals, our DFT code and VASP agreed within 0.05 eV on a centre and 1 point on a share nine times in ten, but another choice of orbitals often changes a share by 10 to 60% of itself, and typically moves a centre by 0.1 eV, or by 0.3 for an early metal's d and 0.7 for a metal's p."}, "notes": ["Our DFT code projects the states on free atoms' orbitals, made orthogonal by Löwdin's method, and our own script averages over energy, so counts and shares are approximate.", "A shell's centre is the mean energy of the middle 80% of its filled states, over all its element's atoms, and its marks are the means around their 10% and 90% points. Its count includes its share of the bonds, so a formally empty shell has one too.", "Energies are from the Fermi level, and states are counted down to −12 eV, or −17 for Ti 3d. A shell may have gaps between its marks, so its centre is a mean and needn't be a level. Weight in a distant band can pull a mark far out, and the centre too.", "Densities of states are of both spins, and are converged to about 5%, except beside narrow peaks and in dips. Those at the Fermi level are averaged over about 0.1 eV, so beside a steep edge they take in its tail.", "The rest of the states lies in shells that aren't named, such as most elements' outer s, or in no orbital, as between the atoms. Most metals' empty p shells aren't projected on, so their neighbours' counts and shares take in part of that weight.", "These states are calculated without spin–orbit coupling, which would split Pt 5d."], "values": {"filled_shells": {"Ti 3d": {"electrons_per_atom": 2.7, "centre_eV": -3.53, "lower_mark_eV": -6.6, "upper_mark_eV": -1.2}, "Pt 5d": {"electrons_per_atom": 8.9, "centre_eV": -4.2, "lower_mark_eV": -6.5, "upper_mark_eV": -1.6}}, "states_at_the_fermi_level_per_eV_per_atom": 0.25, "mean_states_per_eV_per_atom_in_ranges_from_the_fermi_level": {"−1.5 to 0 eV": 0.46, "−0.3 to 0 eV": 0.22, "0 to 0.3 eV": 0.6, "0 to 1.5 eV": 1.42}, "shares_at_the_fermi_level_percent": {"Ti 3d": 48, "Pt 5d": 44, "the rest": 8}, "states_at_the_fermi_level_per_eV_per_atom_of_its_element": {"Ti 3d": 0.48, "Pt 5d": 0.15}}, "structure": {"cell": {"a": 3.921}, "sites": [["Ti", "1a", 0, 0, 0], ["Pt", "3c", 0, 0.5, 0.5]], "relaxed_in": "r²SCAN", "starting_structure": "a measured one from the Crystallography Open Database"}, "ground_state": {"method": "r²SCAN", "program": "our DFT code", "energy_above_hull_meV_per_atom": 0, "magnetic_order": "none"}, "notes_on_the_results": {"notes": ["Within 1.5 eV of the Fermi level the density of states, per eV and atom and averaged over about 0.1 eV, is highest (2.21) at +0.45 eV. It stays above half of that from +0.23 to +1.23 eV. Within 1.5 eV of the Fermi level it is lowest (0.21) at −0.10 eV."]}, "run_times": {"this_property": ["Our DFT code, r²SCAN single point with density of states (4 atoms, 9×9×9 k-mesh, 17×17×17 k-mesh for the density of states): 13 s on 4 vCPUs (Intel Xeon)."]}}